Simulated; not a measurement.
{"formula": "Rb4AgPu3O12", "space_group": "I4/m", "property": "orbital make-up of the electronic states", "method": {"name": "r²SCAN+U (U = 1 eV on Pu), with Löwdin's projections of the states", "program": "dft", "known_error": "We haven't tested it with a U on an f shell, and without a U another choice of orbitals often changes a share by 10 to 60% of itself, and typically moves a centre by 0.1 eV, or by 0.3 for an early metal's d and 0.7 for a metal's p."}, "notes": ["The DFT code projects the states on free atoms' orbitals, made orthogonal by Löwdin's method, and our own script averages over energy, so counts and shares are approximate.", "A shell's centre is the mean energy of the middle 80% of its filled states, over all its element's atoms, and its marks are the means around their 10% and 90% points. Its count includes its share of the bonds, so a formally empty shell has one too.", "What a shell has below the lowest energy that is counted, as in the 2s bands of N, O and F, is left out, so its count can be short.", "Energies are from the valence-band top, and states are counted down to −12 eV, or −17 for Rb 4p. A shell may have gaps between its marks, so its centre is a mean and needn't be a level. Weight in a distant band can pull a mark far out, and the centre too.", "The U lowers the filled states of the shell that it acts on and raises the empty ones, so these figures depend on its size.", "In reality the 5f states of Pu are much changed by spin–orbit coupling and by correlation, which are left out, so their figures are only a rough guide.", "The shares of the highest filled and the lowest empty state are means over any states that are degenerate with them. Those within 0.3 eV can differ, since a flatter band nearby can outweigh that state.", "The rest of the states lies in shells that aren't named, such as most elements' outer s, or in no orbital, as between the atoms. Most metals' empty p shells aren't projected on, so their neighbours' counts and shares take in part of that weight.", "The d shell of Pu is wide enough to take in part of the neighbours' states, so its weight in the filled states can be too high.", "These states are calculated without spin–orbit coupling, which would split Rb 4p.", "The remaining notes are on the crystal's structure and ground state.", "With spin–orbit coupling a gap in r²SCAN+U is usually too narrow, so it needn't be nearer the real one than the gap without.", "r²SCAN+U can choose the wrong magnetic order, or give one to a crystal that really has none.", "With a U, an order of the f orbitals can distort a crystal far more than it really does."], "caution": "The crystal's structure or ground state is in some doubt; see the notes after the results.", "structure": {"cell": {"a": 8.654, "c": 8.621}, "sites": [["Rb", "8f", 0.25, 0.25, 0.25], ["Ag", "2a", 0, 0, 0], ["Pu", "2b", 0, 0, 0.5], ["Pu", "4c", 0, 0.5, 0], ["O", "4d", 0, 0.5, 0.25], ["O", "4e", 0, 0, 0.2817], ["O", "8h", 0.0027, 0.2863, 0], ["O", "8h", 0.2598, 0.4984, 0]], "relaxed_in": "r²SCAN+U (U = 1 eV on Pu)", "starting_structure": "a calculated one from the Alexandria database"}, "values": {"filled_shells": {"Rb 4p": {"electrons_per_atom": 5.9, "centre_eV": -9.17, "lower_mark_eV": -9.3, "upper_mark_eV": -8.7}, "Ag 4d": {"electrons_per_atom": 9.8, "centre_eV": -1.81, "lower_mark_eV": -3.5, "upper_mark_eV": -0.7}, "Pu 6d": {"electrons_per_atom": 1.7, "centre_eV": -3.48, "lower_mark_eV": -6.2, "upper_mark_eV": -2.0}, "Pu 5f": {"electrons_per_atom": 4.8, "centre_eV": -2.07, "lower_mark_eV": -3.4, "upper_mark_eV": -0.5}, "O 2p": {"electrons_per_atom": 4.6, "centre_eV": -2.48, "lower_mark_eV": -4.1, "upper_mark_eV": -0.7}}, "shares_within_0.3_eV_of_the_valence_band_top_percent": {"O 2p": 50, "Pu 5f": 36, "Ag 4d": 9, "Pu 6d": 1, "the rest": 5}, "shares_within_0.3_eV_of_the_conduction_band_bottom_percent": {"Pu 5f": 83, "O 2p": 13, "Pu 6d": 1, "the rest": 3}, "shares_of_the_highest_filled_state_percent": {"O 2p": 58, "Pu 5f": 26, "Ag 4d": 10, "the rest": 5}, "shares_of_the_lowest_empty_state_percent": {"Pu 5f": 97, "O 2p": 1, "the rest": 2}, "other_spins_edge_below_the_valence_band_top_eV": 0.09, "other_spins_edge_above_the_conduction_band_bottom_eV": 0.23, "top_and_bottom_have_opposite_spins": false}, "ground_state": {"method": "r²SCAN+U", "program": "dft", "energy_above_hull_meV_per_atom": 3, "magnetic_order": "ferrimagnetic", "kind_of_order_is_decided_in_this_method": false}, "notes_on_the_results": {"notes": ["The highest energy at which Rb 4p holds most of the states is −9.00 eV, and the next band begins 4.00 eV above that.", "The remaining notes are on the crystal's structure and ground state.", "The crystal's structure is within 0.1 Å of space group I4/mmm.", "The crystal's relaxation began in space group Im-3m with 20 atoms in the primitive cell, and didn't keep that symmetry.", "The ground state's moments on plutonium are the spins alone, without the orbital moments that spin–orbit coupling brings. The real moments on plutonium, and their order, may be quite different, or they may vanish.", "The magnetic order is undecided, since the lowest states are too close to rank with confidence.", "The electrons with a U may settle in several states, and this is the lowest that a search found in this cell."]}, "run_times": {"this_property": ["r²SCAN+U single point with density of states (20 atoms, 4×4×4 k-mesh, 9×9×9 k-mesh for the density of states, spin-polarised): 2.4 min on 16 vCPUs (Intel Xeon)."]}}